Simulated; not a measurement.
{"step": "Ru(cymene)(chd)* → Ru(chd)* + cymene*", "covered_by": "H*, 16 in the cell, or 10.1 a nm²", "abbreviations": {"cymene": "p-cymene, C10H14", "chd": "1,3-cyclohexadiene, C6H8"}, "face": "Ru(0001)", "about": "Part of a network of reactions for the thermal atomic layer deposition of Ru on itself. The slab was cut from the crystal at rev-vdW-DF2's lattice (a = 2.711, c = 4.276 Å), and is 6.4 Å thick, with its lowest 50% of atoms held. In rev-vdW-DF2's tests of this slab with Cl, CO and an adatom, a finer k-mesh than the energies' moved an energy of adsorption by up to 0.01 eV (0.5%), a wider cell (where the site was the same) by 0.01 eV (0.6%), and more held layers by 0.07 eV (3.3%), where the percentages are of those energies' mean size.", "method": "Plane-wave PAW DFT in our DFT code. rev-vdW-DF2 made the structures and vibrations, from starts that learned potentials proposed, and r²SCAN+rVV10, optB88-vdW and RPBE are single points on those structures. optB88-vdW is close kin to rev-vdW-DF2, so their agreement shows little. RPBE has no dispersion, so it binds large fragments too weakly, to the slab and to each other. A star marks what is adsorbed. Energies are electronic, with no zero-point energy unless they say so. PET-MAD ran with D3 dispersion. The slab is Ru100, with its lowest 50 atoms held, in a cell of 1.59 nm² by 27.5 Å, with a dipole correction. Its k-mesh is 2×2 shifted for structures and 3×3 shifted for energies, which are extrapolated from a Gaussian smearing of 0.2 eV. Each energy had a search for lower electronic states. rev-vdW-DF2's also tested for a magnet, and the other methods have spin only where it found one. In a bond or a structure the slab's atoms are marked (s) and the layer's (l), and z is from the slab's highest atom under the layer alone. Atoms count as bonded within 1.22 times the sum of their covalent radii plus 0.1 Å, and hollows of different stacking aren't told apart. Wavenumbers are with the slab held still, so by the reduced mass the stretch of a bond to one of its atoms is too low, by up to about half where that atom is much the lighter. The layer is held still too, so the stretch of a heavy atom's bond to one of its light atoms can be several times too low. The layer's copies are spectators, and whatever the equation names is added to them. Every structure has that same count, which stay whole on the slab but are arranged anew, and its energy is taken against the layer alone, as its own search arranged it, which needn't be the lowest way. What is added can squeeze the spectators into the rest of a small cell, which can cost more than on a wide face at this coverage. Only a metal atom that is added, bare or in a complex, may bond to spectators, and not if one of its ligands is their like. Any other bond to one counts as another species, and so as another step. Whether such a layer would form, or last at a process's temperature, isn't tested here. Each reactant and product is at its lowest found, in a cell of its own with the whole layer. But Ru(cymene)(chd)* was sought by landing the free molecule, so a lower form may lie behind a barrier. A path may pass through such a form, and the values still count from the given one.", "the_layer_alone_in_rev-vdW-DF2": {"copies_by_their_bonds": {"H to 3 Ru": 16}}, "search": "The learned potential PET-MAD began 32 scans, tried tops in 144 further arrangements of the spectators, and refined the lowest. DFT tried 3 of its lowest paths, and a lower one may exist. Moves between sites, of the spectators too, are taken to be faster than the step.", "known_errors": ["Against 15 barriers of small molecules on Ru, Rh, Ir and NiAl, derived from measurements (three are those of functionals that match molecular beams, one of them RPBE), the mean absolute error was 0.41 eV (46% of the mean size) in rev-vdW-DF2, 0.50 (55%) in r²SCAN+rVV10, 0.35 (39%) in optB88-vdW and 0.16 (18%) in RPBE. On average rev-vdW-DF2 put the 7 from the gas 0.56 eV (77%) too low, the 5 splittings on the surface 0.29 eV (31%) too low and the 3 recombinations 0.28 eV (22%) too high. In rev-vdW-DF2, 29 differences between them of over 0.2 eV (0.87 on average) were 58% off, and 86% had the right sign. So rev-vdW-DF2 missed our pass mark (0.2 eV and 25%, with differences under 50% off and 85% right in sign). RPBE met it. Trends between faces are barely tested. No measured case had a halogen, a precursor or a large ligand, or was on Mo or a silicide.", "In all 26 whole reactions that were checked against tabulated enthalpies (of metal halides, carbonyls and RuO₄), all four methods put the way from the gaseous precursor to the film too far uphill, by a mean 1.6 to 1.9 eV a molecule (47% to 57% of the mean size). Their spread doesn't show this error, and how it's shared among the steps is unknown.", "That check is of clean faces. Among spectators only two values were checked, water's binding among O on Ru and CO's barrier to burning among O on Rh (with 0.44 of a layer, against the measured 0.5), and the mean absolute error was 0.18 eV (20% of the mean size) in rev-vdW-DF2, 0.33 (37%) in r²SCAN+rVV10, 0.18 (21%) in optB88-vdW and 0.27 (30%) in RPBE. These are too few for a pass.", "A lower arrangement may exist. A fragment that is no step's reactant has seldom had such a start.", "Of 161 random states and tops on covered faces, a search twice as long from another seed found one lower by over 0.1 eV for 29 (18%), by 1.12 eV at most, and only a higher one for 25. It found one for 1 of the 2 that had none.", "In 14 random cases with no spin in the narrower cells, VASP's r²SCAN+rVV10 gave the saddles' heights over their two ends within 0.008 eV of this program's on average (1.0% of their mean size), and 0.04 eV at worst."], "outcome": "On the lowest proposed path DFT couldn't converge this step's saddle, so the barrier is only an estimate, which may be too high or too low. The top is no stationary point: DFT relaxed it with its reacting coordinates held where PET-MAD's path was highest, and with springs on any other bond within the adsorbate that was about to part. ", "in_rev-vdW-DF2": {"apart": {"Ru(cymene)(chd)*": "C to 1 Ru (×3); H to 1 Ru"}, "at_the_top": {"bonds_to_the_slab_Å": {"C6–Ru(s)": [2.2], "C7–Ru(s)": [2.46], "C9–Ru(s)": [2.19], "H13–Ru(s)": [1.97], "C22–Ru(s)": [2.2], "C24–Ru(s)": [2.45]}, "own_bonds_Å": {"C2–C6": 1.51, "C6–C7": 1.45, "C7–C9": 1.45, "C9–C11": 1.43, "C11–C12": 1.52, "C12–H13": 1.15, "C12–C14": 1.53, "C12–C18": 1.53, "Ru1–C22": 2.54, "C11–C22": 1.45, "Ru1–C24": 2.15, "C6–C24": 1.43, "C22–C24": 1.46, "Ru1–H25": 1.92, "C24–H25": 1.17, "Ru1–C26": 2.1, "Ru1–C28": 2.1, "C26–C28": 1.43, "Ru1–C30": 2.1, "C28–C30": 1.44, "C30–C32": 1.52, "C32–C35": 1.54, "Ru1–C38": 2.12, "C26–C38": 1.43, "C35–C38": 1.52}, "bader_charge_e": -0.18, "bader_charges_e": {"Ru1": 0.47, "C2": 0.02, "C6": -0.07, "C7": -0.15, "C9": -0.11, "C11": -0.06, "C12": 0.05, "C14": 0.02, "C18": 0.02, "C22": -0.16, "C24": -0.25, "C26": -0.11, "C28": -0.12, "C30": -0.07, "C32": 0.05, "C35": 0.05, "C38": -0.08}, "work_function_eV": {"the_layer_alone": 5.28, "with_it": 4.05}, "wavenumbers_cm-1": "10 27 35 41 52 68 74 81 91 116 120 134 186 195 206 237 240 263 278 290 299 342 364 405 418 422 438 445 455 474 501 510 569 572 604 627 649 745 763 770 792 801 805 826 831 848 851 869 873 892 907 923 948 958 981 990 996 997 1022 1043 1056 1075 1085 1086 1114 1115 1147 1154 1159 1196 1217 1225 1242 1262 1292 1311 1324 1337 1346 1350 1364 1369 1375 1391 1395 1395 1407 1417 1419 1430 1432 1437 1438 1439 1460 2243 2362 2878 2879 2882 2892 2904 2915 2927 2932 2953 2973 2979 2985 2995 3008 3010 3013 3013 3059 3079 3084", "to_the_nearest_spectators_Å": ["H23–H(l) 2.02", "H25–H(l) 2.18", "H36–H(l) 2.35"]}}, "notes": ["The clean face's top is no saddle.", "In RPBE the reactant lies above the free molecule at this structure, so barriers and rates from that state mean little there."], "doubts": ["The barrier to getting through the layer from the gas has no estimate here, and may be what limits this step."], "run_times": ["a search for a fragment's layers with the learned potential PET-MAD (138 atoms): 2,236 s on 16 vCPUs (AMD EPYC).", "anneals by molecular dynamics, and relaxations with a learned potential, and not DFT (116 atoms): 110 s on one shared H100.", "relaxations with a learned potential, and not DFT (116 atoms): 1 s on one shared H100.", "rev-vdW-DF2 relaxation of a slab in our DFT code, 5 runs (116 atoms): 65 to 129 s each on 16 vCPUs (AMD EPYC, Intel Xeon).", "rev-vdW-DF2 single point on a slab in our DFT code, with a search for lower electronic states, 4 runs (116 to 155 atoms): 39 to 2,753 s each on 16 vCPUs (AMD EPYC, Intel Xeon).", "a search for a fragment's poses with the learned potential PET-MAD (139 atoms): 688 s on 16 vCPUs (AMD EPYC).", "a search for a step's saddles with the learned potential PET-MAD, 2 runs (139 to 155 atoms): 3,392 to 5,117 s each on 16 vCPUs (AMD EPYC).", "a search for a fragment's poses among spectators with the learned potential PET-MAD (155 atoms): 618 s on 16 vCPUs (AMD EPYC).", "rev-vdW-DF2 search for a saddle and its ends in our DFT code, with the learned potential PET-MAD choosing the steps (155 atoms): 16,220 s on 16 vCPUs (AMD EPYC).", "r²SCAN+rVV10 single point on a slab in our DFT code, with a search for lower electronic states, 2 runs (116 to 155 atoms): 326 to 707 s each on 16 vCPUs (AMD EPYC).", "optB88-vdW single point on a slab in our DFT code, with a search for lower electronic states, 2 runs (116 to 155 atoms): 128 to 330 s each on 16 vCPUs (AMD EPYC, Intel Xeon).", "RPBE single point on a slab in our DFT code, with a search for lower electronic states, 2 runs (116 to 155 atoms): 71 to 110 s each on 16 vCPUs (AMD EPYC).", "rev-vdW-DF2 force constants of an adsorbate by finite differences in our DFT code, 7 runs (155 atoms): 1,408 to 3,936 s each on 16 vCPUs (AMD EPYC, Intel Xeon)."]}